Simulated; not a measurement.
{"formula": "MgAl2TeSe3", "space_group": "P1", "property": "surface energy and band edges", "of": {"face": "(0 1 0)", "terminations": ["Se, with Al at 0.58 Å beneath it as cut", "Te, with Mg at 0.73 Å beneath it as cut"]}, "method": {"name": "r²SCAN+rVV10 on a slab", "program": "dft"}, "notes": ["The cut breaks 2.8 Al–Te (2.60 Å) and 2.8 Mg–Se (2.59 Å) bonds per nm², for the two new faces together.", "The slab's two sides differ, so its energy and stress are their means, and any pair of numbers is in the order of the terminations.", "The slab is bare and stoichiometric. A learned potential (PET-OMat) chose its cut.", "The values leave out spin–orbit coupling.", "The remaining notes are on the crystal's structure and ground state.", "The gap in r²SCAN+rVV10 is typically 20 to 30% too narrow, by our tests."], "caution": "Some of these results are doubtful; see the notes after them.", "structure": {"cell": {"a": 5.813, "b": 5.918, "c": 6.777, "alpha": 114.17, "beta": 114.57, "gamma": 91.13}, "sites": [["Mg", "1a", 0, 0, 0], ["Al", "1a", 0.2155, 0.739, 0.4786], ["Al", "1a", 0.4734, 0.5148, 0.9916], ["Te", "1a", 0.5923, 0.1392, 0.7078], ["Se", "1a", 0.1052, 0.6082, 0.7261], ["Se", "1a", 0.372, 0.4054, 0.2553], ["Se", "1a", 0.8476, 0.8663, 0.2523]], "relaxed_in": "r²SCAN+rVV10", "starting_structure": "a calculated one from the Open Quantum Materials Database", "slab": {"atoms": 28, "thickness_A": 21.0, "surface_cell": {"a": 5.81, "b": 6.78, "gamma": 65.4}}}, "values": {"mean_surface_energy_J_per_m2": null, "ionisation_energy_eV": null, "electron_affinity_eV": null}, "ground_state": {"method": "r²SCAN+rVV10", "program": "dft", "energy_above_hull_meV_per_atom": 11, "magnetic_order": "none"}, "notes_on_the_results": {"notes": ["As cut, the slab has an electric field inside, from a polar cut or from charge that passes between its sides, and it wasn't relaxed. Another termination of this face needn't have one. Such a field tilts a slab's levels, and makes its energy depend on its thickness. So its figures are unreliable, and none is given as a value."], "on_the_method": {"known_error": "None applies, since it gives no value."}}, "run_times": {"this_property": ["The learned potential PET-OMat, first guess at the structure, which DFT may not use (7 atoms): 10 s on 4 vCPUs (AMD EPYC).", "The learned potential PET-OMat, screening and relaxations of candidate slabs, 6 runs (at most 128 atoms): from 37 s (1 face) to 3.0 min (12 faces) on 16 vCPUs, summing to 8.4 min.", "r²SCAN+rVV10 single point, 28 runs: from 8 s (14 atoms, 40 k-points) to 3.8 min (56 atoms, 50 k-points, cell with vacuum) on 16 vCPUs (AMD EPYC), summing to 26 min.", "r²SCAN+rVV10 single point, 5 runs (7 atoms): from 8 s (54 k-points) to 14 s (60 k-points) on 4 vCPUs (AMD EPYC), summing to 52 s.", "r²SCAN+rVV10 relaxation in a fixed cell, 2 runs (6 k-points, cell with vacuum): 46 s (42 atoms, 7 steps) and 2.3 min (56 atoms, 11 steps) on 16 vCPUs (AMD EPYC).", "r²SCAN+rVV10 single point with band energies (56 atoms, 8 k-points, bands at 22 k-points, cell with vacuum): 1.9 min on 16 vCPUs (AMD EPYC).", "r²SCAN+rVV10 single point with band energies, 2 runs (7 atoms, bands at 1 k-point): 12 s (45 k-points) and 15 s (4×4×4 k-mesh) on 4 vCPUs (AMD EPYC).", "HSE06 single point with band energies (7 atoms, 4×4×4 k-mesh, bands at 1 k-point): 26 s on 16 vCPUs (AMD EPYC).", "HSE06 single point (42 atoms, 6 k-points, cell with vacuum): 2.5 min on 16 vCPUs (AMD EPYC).", "Together these used 11 vCPU-hours.", "These runs were for 9 cuts of its faces together."]}}